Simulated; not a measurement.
{"formula": "Ba3CaS4", "space_group": "P4/mmm", "property": "band gap", "method": {"name": "HSE06, without phonons or spin–orbit coupling, but for the values that name the coupling", "program": "dft", "known_error": "In our tests on 150 semiconductors to which it gave 1 to 4 eV, HSE06 missed the measured gap by 0.3 eV on average, and was up to about 1 eV too narrow in ionic ones."}, "values": {"band_gap_eV": 3.02, "gap_type": "direct", "valence_top_at": "Γ", "conduction_bottom_at": "Γ", "least_direct_gap_eV": 3.02, "band_gap_with_spin_orbit_eV": 2.98}, "structure": {"cell": {"a": 4.431, "c": 12.433}, "sites": [["Ba", "1a", 0, 0, 0], ["Ba", "2h", 0.5, 0.5, 0.2573], ["Ca", "1b", 0, 0, 0.5], ["S", "1c", 0.5, 0.5, 0], ["S", "1d", 0.5, 0.5, 0.5], ["S", "2g", 0, 0, 0.2651]], "relaxed_in": "r²SCAN+rVV10", "starting_structure": "a calculated one from the Open Quantum Materials Database"}, "ground_state": {"method": "r²SCAN+rVV10", "program": "dft", "energy_above_hull_meV_per_atom": 70, "band_gap_eV": 2.4, "magnetic_order": "none"}, "notes_on_the_results": {"notes": ["The gap with spin–orbit coupling is HSE06's, less the 0.04 eV that the coupling takes from the gap in r²SCAN on this structure.", "The remaining notes are on the crystal's structure and ground state.", "The crystal's relaxation began in space group Pmm2 with 8 atoms in the primitive cell, and ended within 0.03 Å of the higher symmetry of space group P4/mmm."]}, "run_times": {"this_property": ["HSE06 single point with band energies (8 atoms, 36 k-points, bands at 4 k-points): 12 s on 16 vCPUs (AMD EPYC).", "r²SCAN single point, 2 runs (8 atoms): 8 s (36 k-points) and 16 s (144 k-points) on 4 vCPUs (AMD EPYC).", "r²SCAN single point with band energies, 2 runs (8 atoms, 36 k-points): 9 s (bands at 8 k-points) and 22 s (bands at 66 k-points) on 4 vCPUs (AMD EPYC).", "r²SCAN+SOC single point with band energies (8 atoms, 36 k-points, with a search for the band edges over many further k-points): 16 s on 16 vCPUs (AMD EPYC).", "Together these used 11 vCPU-minutes.", "Of these, the runs added for a study of the band edges with spin–orbit coupling (methods run: r²SCAN, r²SCAN+SOC) used 7.9 vCPU-minutes.", "A calculation may also rest on runs that weren't added for it."]}}